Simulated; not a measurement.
{"subject": "Diffusion of one Ru adatom on Cu(100) with Ge in a quarter of its top layer", "series": ["Adatoms on Cu(100) with Ge in a quarter of its top layer, in which the adatom changes", "Ru adatoms on Cu(100), with a solute in a quarter of its top layer, in which the solute changes"], "substrate": "The cell has Cu₇₆Ge₄ and one adatom, in 10.07 × 10.07 Å at 90°, and is 22.6 Å high. It was cut from the fcc crystal (a = 3.561 Å in r²SCAN+rVV10), with close-packed rows along x, and its lowest 32 atoms are held. The added element's arrangement is a chosen model, p(2×2), and wasn't compared with others, such as mixed, clustered or misfitted ones. The clean slab was relaxed in each semilocal method, also from one random shake, which found nothing lower by over 0.02 eV. No other reconstruction was tried, whatever the real face does.", "method": {"r²SCAN+rVV10": "Plane-wave PAW in the DFT code, with a cutoff of 450 eV (the middle of a smooth one), 3 × 3 k-points centred on Γ, Gaussian smearing of 0.15 eV extrapolated to zero, and a dipole correction. Spin is collinear, with a free moment. Each site and saddle is converged to 0.03 eV/Å on DFT's own forces, and each saddle's DFT curvature along its path is negative or nearly zero, unless a doubt says otherwise. Forces had an SCF tolerance of 1e-6 eV an atom, which is looser than the default. Each energy had the default, and the program's search for lower electronic states.", "PBEsol": "Converged in the same way at its own lattice constant (+0.1%), with a cutoff of 420 eV. r²SCAN+rVV10's points didn't give its barriers, so it had a search of its own, from those paths.", "RPBE": "Converged in the same way at its own lattice constant (+3.2%), with a cutoff of 420 eV. r²SCAN+rVV10's points didn't give its barriers, so it had a search of its own, from those paths.", "search": "The learned potential PET-MAD-S v1.6.0 and then PET-OMat-S v1.0.0, corrected to this case's 19 r²SCAN+rVV10 points, proposed the structures. From 9 unlike places it found 1 site and traced 2 paths between sites, and 5 exchanges with one surface atom, of which DFT followed the lowest if it came within about 0.6 eV of the hops. Every energy here is DFT's, but which sites a saddle joins, and the stability of each point in other directions, rest on that corrected potential.", "left_out": "The energies have no zero-point or thermal part, and no spin–orbit coupling. The cell is neutral, and the surface has no defects but those named."}, "known_errors": ["No measurement on a strained, capped, alloyed or partly covered metal was compared. Against 87 measured barriers on flat faces, mostly of metals, r²SCAN+rVV10's median error is 26% (0.08 eV), more often too high than too low, which misses our mark of 20%. Between cases that share an adatom or a substrate and differ by over 0.1 eV, it has the right order in 169 of 186 pairs, with a mean error of 47% of the mean difference. The measurements have errors too, and those of different laboratories sometimes differ severalfold. On the 67 that all three have, the median errors are 25% in r²SCAN+rVV10, 26% in PBEsol and 19% in RPBE.", "Against 26 measured adsorption energies of metal atoms, nearly all on metals, r²SCAN+rVV10's median error is 26% (0.53 eV; always guessing the measured median gives 15%), and it binds too strongly in 21. That misses our mark of 10%.", "A harder search from other starts, begun on another potential, was made for 24 random cases of this sort. It changed none of 31 barriers by over 0.03 eV, and 2 more had a value in only one of the searches. Rearranged structures are only met by chance, and it met one over 0.1 eV below the usual search's lowest in 1 of those cases. In one its lowest site was 1.6 eV (20%) higher.", "In 15 random cases on flat metals, two more layers with a finer k-mesh and more vacuum changed barriers by a mean of 0.01 eV (2% of their mean size) and at most 0.03 eV, and adsorption energies by a mean of 0.04 eV (1% or less of their mean size) and at most 0.14 eV. In 1 case the larger cell gave no barrier. In one more the two cells' lowest sites were unlike structures, 2.8 eV apart.", "In 11 random cases on flat metals, a wider cell changed barriers by a mean of 0.01 eV (3% of their mean size) and at most 0.07 eV, and adsorption energies by a mean of 0.04 eV (1% of their mean size) and at most 0.11 eV. In one more the two cells' lowest sites were unlike structures, 1.1 eV apart."], "meanings": "An adsorption energy is from the clean slab and the free atom, and is negative where the atom binds. A barrier for hopping is the highest saddle on the lowest route that was found from the adatom's lowest site to a copy of it, less that site's energy. A structure counts as rearranged, and not as a site, if an atom of the slab has left its place, or if the adatom lies over 2 Å below where it would touch the slab from above (by covalent radii). In an exchange the adatom takes a surface atom's place, and that atom becomes the adatom. Its barrier also counts from the lowest site.", "doubts": ["Some of these results are doubtful; see the notes after them."], "energies_eV": {"barrier for hopping, in the easiest direction": {"r²SCAN+rVV10": 0.972, "PBEsol": 0.987}, "barrier for exchange with a surface atom": {"r²SCAN+rVV10": 0.269, "PBEsol": 0.19, "RPBE": 0.143}, "adsorption energy": {"r²SCAN+rVV10": -3.91, "PBEsol": -4.693, "RPBE": -3.369}, "energy after an exchange, from the adatom's lowest site": {"r²SCAN+rVV10": -1.475}, "adsorption energy in the rearranged structure": {"r²SCAN+rVV10": -5.384}}, "not_found": ["RPBE has no barrier for hopping in the easiest direction, as it didn't converge on a saddle at the top of the path."], "agreement_between_methods": ["The barrier for hopping spans 0.015 eV among these 2 methods, or 2% of their mean size.", "The adsorption energy spans 1.324 eV among these 3 methods, or 33% of their mean size.", "Of the easiest hop and exchange, exchange is lower in r²SCAN+rVV10 and PBEsol.", "They agree on the sign of each energy that more than one of them gives."], "rates_per_second": {"about": "At 25, 100, 250 and 400 °C, for crossing one copy of that saddle from the site that its barrier counts from, by transition-state theory with no tunnelling or recrossing. Every method takes r²SCAN+rVV10's prefactors, which treat the adatom alone, on a held slab, as a quantum harmonic oscillator. The prefactors haven't been checked against measurements, and an error of 0.1 eV in a barrier changes a rate 49-fold at 25 °C and 5.6-fold at 400 °C.", "hopping, in the easiest direction": {"prefactor": "4.0e12, 4.0e12, 4.0e12, 3.9e12 (from vibrations of 3.6, 4.0 and 5.0 THz at the site, and 3.6 and 5.1 THz across the saddle)", "r²SCAN+rVV10": "1.5e-4, 3.0e-1, 1.7e3, 2.1e5", "PBEsol": "8.3e-5, 1.9e-1, 1.2e3, 1.6e5", "fastest_over_slowest": "1.8, 1.6, 1.4, 1.3"}, "exchange with a surface atom": {"prefactor": "4.0e12, 4.0e12, 4.0e12, 3.9e12 (assumed to be that for hopping in the easiest direction, so these rates may be tenfold off or more)", "note": "The barrier is under 3 kT from 400 °C in RPBE. The motion is then no longer by separate hops, and the rate is only a scale.", "r²SCAN+rVV10": "1.1e8, 9.2e8, 1.0e10, 3.8e10", "PBEsol": "2.5e9, 1.1e10, 5.8e10, 1.5e11", "RPBE": "1.5e10, 4.7e10, 1.7e11, 3.4e11", "fastest_over_slowest": "1.3e2, 50, 16, 8.8"}}, "routes_in_r²SCAN+rVV10": {"barrier for hopping, in the easiest direction": "Routes of this height span the whole plane. On the corrected potential one of them has 2 moves, of 2.6 and 2.4 Å, and advances by (-5.0, 0.0) Å.", "barrier for exchange with a surface atom": "On the corrected potential the Ge atom that is pushed out ends 3.4 Å from where the adatom was."}, "sites_and_saddles_in_r²SCAN+rVV10": {"lowest site": {"place": "a fourfold hollow", "nearest_neighbours_A": "1 Ge at 2.36, 2 Cu at 2.47, 1 Cu at 2.49", "height_over_the_clean_slab's_outermost_atom_A": 1.49, "most_displaced_atom_of_the_slab": "Ge, by 0.13 Å", "adatom's_Bader_charge_e": -0.09, "adatom's_Hirshfeld_moment_muB": 1.92, "cell's_moment_muB": 2.18, "change_in_the_work_function_eV": -0.33, "atoms_around_the_adatom_A": "Ru 0.00 0.00 0.00; Ge -1.30 -1.30 -1.48; Cu -1.25 1.42 -1.58; Cu 1.42 -1.25 -1.58; Cu 1.33 1.32 -1.64; Cu 0.04 0.04 -3.37; Cu -2.45 0.05 -3.39; Cu 0.05 -2.45 -3.39"}, "saddle of the hop": {"energy_over_the_lowest_site_eV": 0.972, "place": "a bridge", "nearest_neighbours_A": "1 Cu at 2.35, 1 Cu at 2.37", "height_over_the_clean_slab's_outermost_atom_A": 1.56, "most_displaced_atom_of_the_slab": "Cu, by 0.32 Å", "adatom's_Bader_charge_e": 0.09, "adatom's_Hirshfeld_moment_muB": 2.21, "cell's_moment_muB": 2.35, "change_in_the_work_function_eV": -0.35, "adatom's_rough_share_of_the_motion_along_the_path": 0.89, "atoms_around_the_adatom_A": "Ru 0.00 0.00 0.00; Cu 0.00 -1.32 -1.94; Cu 0.00 1.46 -1.87; Ge 2.40 -1.07 -1.35; Ge -2.40 -1.08 -1.35; Cu -2.47 1.40 -1.61; Cu 2.47 1.40 -1.61; Cu 1.29 0.11 -3.50; Cu -1.29 0.11 -3.50; Cu 0.00 -3.71 -1.78"}, "saddle of the exchange": {"energy_over_the_lowest_site_eV": 0.269, "nearest_neighbours_A": "1 Ge at 2.30, 2 Cu at 2.39, 1 Cu at 2.63", "height_over_the_clean_slab's_outermost_atom_A": 1.16, "most_displaced_atom_of_the_slab": "Ge, by 1.18 Å, with its neighbours 1 Ru at 2.30, 2 Cu at 2.31, 1 Cu at 2.56 Å", "adatom's_Bader_charge_e": -0.11, "adatom's_Hirshfeld_moment_muB": 1.79, "cell's_moment_muB": 1.98, "change_in_the_work_function_eV": -0.11, "adatom's_rough_share_of_the_motion_along_the_path": 0.38, "atoms_around_the_adatom_A": "Ru 0.00 0.00 0.00; Ge 1.58 1.58 -0.53; Cu 0.94 -1.76 -1.31; Cu -1.76 0.94 -1.31; Cu -1.61 -1.61 -1.32; Cu -0.32 -0.32 -2.98; Cu 2.15 -0.38 -3.02; Cu -0.38 2.15 -3.02; Cu 3.60 0.75 -1.28; Cu 0.75 3.60 -1.28; Cu 3.42 -1.72 -1.35; Cu -1.72 3.42 -1.35"}, "end of the exchange": {"energy_over_the_lowest_site_eV": -1.475, "nearest_neighbours_A": "1 Ge at 2.31, 2 Cu at 2.53, 2 Cu at 2.54, 1 Cu at 2.55, 1 Cu at 2.57, 2 Cu at 2.62", "height_over_the_clean_slab's_outermost_atom_A": -0.13, "most_displaced_atom_of_the_slab": "Ge, by 2.22 Å, with its neighbours 1 Ru at 2.31, 2 Cu at 2.47, 1 Cu at 2.51 Å", "place": "in the place of the atom that it pushed out", "adatom's_Bader_charge_e": -0.31, "adatom's_Hirshfeld_moment_muB": 0.0, "change_in_the_work_function_eV": 0.17, "atoms_around_the_adatom_A": "Ru 0.00 0.00 0.00; Ge 1.15 1.15 1.64; Cu 1.27 -1.25 -1.79; Cu -1.25 1.27 -1.79; Cu -2.54 -0.01 0.00; Cu -0.01 -2.54 0.00; Cu 1.27 1.27 -1.82; Cu -1.28 -1.28 -1.82; Cu 2.62 -0.02 0.03; Cu -0.02 2.62 0.03; Cu 2.49 -2.50 -0.05; Cu -2.49 -2.49 -0.05; Cu -2.50 2.49 -0.05; Cu 2.51 2.51 0.01; Cu 0.00 0.00 -3.59"}}, "in_the_other_searches": {"PBEsol": {"lowest site": {"place": "a fourfold hollow", "nearest_neighbours_A": "1 Ge at 2.29, 2 Cu at 2.42, 1 Cu at 2.45", "size_of_the_adatom's_moment_muB": 0.91}, "saddle of the easiest hop": {"place": "0.2 Å from a bridge", "nearest_neighbours_A": "1 Cu at 2.34, 1 Cu at 2.35, 2 Ge at 2.50", "size_of_the_adatom's_moment_muB": 0.42}}, "RPBE": {"lowest site": {"place": "a fourfold hollow", "nearest_neighbours_A": "1 Ge at 2.34, 2 Cu at 2.49, 1 Cu at 2.53", "size_of_the_adatom's_moment_muB": 1.36}}}, "clean_surface": {"work_function_eV": {"r²SCAN+rVV10": 4.62, "PBEsol": 4.6, "RPBE": 4.33}, "top_layer's_d_band_centre_from_the_Fermi_level_eV": {"r²SCAN+rVV10": {"Cu": -2.76}}}, "free_atom": {"moment_muB": {"r²SCAN+rVV10": 4.0, "PBEsol": 4.0, "RPBE": 4.0}}, "notes_on_the_results": {"doubts": ["PBEsol converged on a lower saddle than the one given, which the search's last paths don't include, so it may have missed a lower route.", "The search met a structure in which the atom has gone beneath the surface, or displaced or reacted with its atoms, and which is 1.48 eV lower in r²SCAN+rVV10, 1.71 eV lower in PBEsol and 1.45 eV lower in RPBE. So any barriers are those of a metastable adatom. In r²SCAN+rVV10 that structure is the exchange's end.", "The methods give the adatom unlike spins at its lowest site, with 1.9 μB in r²SCAN+rVV10, 0.9 μB in PBEsol and 1.4 μB in RPBE."]}, "run_times": ["r²SCAN+rVV10 relaxation of a bulk metal in the DFT code (1 atoms): 8 s on 8 vCPUs (AMD EPYC).", "r²SCAN+rVV10 relaxation of a clean slab (80 atoms): 363 s on 16 vCPUs (AMD EPYC).", "search for sites and paths on the learned potential PET-MAD-S v1.6.0 (81 atoms): 506 s on 8 vCPUs (AMD EPYC).", "r²SCAN+rVV10 single points that steer the search in the DFT code, 6 runs (81 atoms): 122 to 260 s each on 16 vCPUs (AMD EPYC, AMD EPYC 9755, Intel Xeon).", "search for sites and paths on the learned potential PET-OMat-S v1.0.0, corrected to the DFT points so far, 11 runs (81 atoms): 191 to 489 s each on 8 vCPUs (AMD EPYC, Intel Xeon).", "r²SCAN+rVV10 points that settle a minimum, and its search for lower states, in the DFT code, 2 runs (81 atoms): 1,174 to 1,218 s each on 16 vCPUs (AMD EPYC 9755, Intel Xeon).", "r²SCAN+rVV10 points that settle a saddle, and its search for lower states, in the DFT code, 2 runs (81 atoms): 566 to 775 s each on 16 vCPUs (AMD EPYC).", "r²SCAN+rVV10 single point of a clean slab, with the search for lower states, in the DFT code (80 atoms): 749 s on 16 vCPUs (AMD EPYC).", "r²SCAN+rVV10 states of a free atom in the DFT code (1 atoms): 40 s on 8 vCPUs (AMD EPYC).", "r²SCAN+rVV10 single points for the adatom's vibrations in the DFT code, 2 runs (81 atoms): 538 to 1,332 s each on 16 vCPUs (AMD EPYC, AMD EPYC 9755).", "PBEsol relaxation of a bulk metal in the DFT code (1 atoms): 7 s on 8 vCPUs (AMD EPYC).", "PBEsol relaxation of a clean slab, 2 runs (80 atoms): 35 to 399 s each on 16 vCPUs (AMD EPYC).", "PBEsol single point of a clean slab, with the search for lower states, in the DFT code (80 atoms): 323 s on 16 vCPUs (AMD EPYC).", "PBEsol states of a free atom in the DFT code (1 atoms): 14 s on 8 vCPUs (AMD EPYC).", "PBEsol points that settle a minimum, and its search for lower states, in the DFT code, 2 runs (81 atoms): 319 to 546 s each on 16 vCPUs (AMD EPYC).", "PBEsol points that settle a saddle, and its search for lower states, in the DFT code, 3 runs (81 atoms): 367 to 1,045 s each on 16 vCPUs (AMD EPYC).", "PBEsol single points that steer the search in the DFT code, 3 runs (81 atoms): 144 to 513 s each on 16 vCPUs (AMD EPYC, AMD EPYC 9755, Intel Xeon).", "RPBE relaxation of a bulk metal in the DFT code (1 atoms): 6 s on 8 vCPUs (AMD EPYC).", "RPBE relaxation of a clean slab, 2 runs (80 atoms): 27 to 461 s each on 16 vCPUs (AMD EPYC).", "RPBE single point of a clean slab, with the search for lower states, in the DFT code (80 atoms): 361 s on 16 vCPUs (AMD EPYC).", "RPBE states of a free atom in the DFT code (1 atoms): 16 s on 8 vCPUs (AMD EPYC).", "RPBE points that settle a minimum, and its search for lower states, in the DFT code, 2 runs (81 atoms): 394 to 565 s each on 16 vCPUs (Intel Xeon, Intel Xeon 6975P-C).", "RPBE points that settle a saddle, and its search for lower states, in the DFT code, 5 runs (81 atoms): 478 to 869 s each on 16 vCPUs (AMD EPYC 9755, Intel Xeon, Intel Xeon Platinum 8375C).", "RPBE single points that steer the search in the DFT code, 5 runs (81 atoms): 123 to 199 s each on 16 vCPUs (AMD EPYC, Intel Xeon)."]}